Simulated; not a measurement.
{"formula": "Y2W2O7", "space_group": "C2/m", "property": "surface energy and band edges", "of": {"face": "(2 0 -1)", "terminations": ["3 O, with YW3 at 0.44 Å, 3 O at 0.87 Å, 3 O at 2.44 Å and O at 2.65 Å beneath it as cut", "3 O, with O at 0.19 Å beneath it as cut"]}, "method": {"name": "r²SCAN+U (U = 3 eV on W) on a slab", "program": "dft"}, "notes": ["The cut breaks 8.6 Y–O (2.18 to 2.53 Å) and 6.4 W–O (1.97 to 2.01 Å) bonds per nm², for the two new faces together.", "The slab's two sides differ, so its energy and stress are their means, and any pair of numbers is in the order of the terminations.", "With a U, the d or f electrons at a face may have several states, and no other was sought.", "The slab is bare and stoichiometric. A learned potential (PET-OMat) chose its cut.", "The values leave out spin–orbit coupling.", "The remaining notes are on the crystal's structure and ground state.", "The gap in r²SCAN+U may be too narrow, but a U on Mo or W can also open a gap in a crystal that is really a metal.", "The magnetic orders were compared without spin–orbit coupling, which is strong on W, and can change which is lowest.", "r²SCAN+U can choose the wrong magnetic order, or give one to a crystal that really has none."], "caution": "Some of these results are doubtful; see the notes after them.", "values": {"mean_surface_energy_J_per_m2": null, "ionisation_energy_eV": null, "electron_affinity_eV": null}, "structure": {"cell": {"a": 12.416, "b": 7.274, "c": 7.307, "beta": 123.97}, "sites": [["Y", "2a", 0, 0, 0], ["Y", "2c", 0, 0, 0.5], ["Y", "4e", 0.25, 0.25, 0], ["W", "2b", 0, 0.5, 0], ["W", "2d", 0, 0.5, 0.5], ["W", "4f", 0.25, 0.25, 0.5], ["O", "4i", 0.1243, 0, 0.8749], ["O", "4i", 0.1628, 0, 0.3929], ["O", "4i", 0.4094, 0, 0.1522], ["O", "8j", 0.1199, 0.2929, 0.1621], ["O", "8j", 0.1309, 0.2753, 0.6039]], "relaxed_in": "r²SCAN+U (U = 3 eV on W)", "starting_structure": "a calculated one from the Alexandria database", "slab": {"atoms": 88, "thickness_A": 23.4, "surface_cell": {"a": 7.27, "b": 7.38, "gamma": 60.5}}}, "ground_state": {"method": "r²SCAN+U", "program": "dft", "energy_above_hull_meV_per_atom": 52, "magnetic_order": "antiferromagnetic", "kind_of_order_is_decided_in_this_method": false}, "notes_on_the_results": {"notes": ["Those differ slightly, which adds to the error of any difference between the runs, and can by itself fail a check.", "As cut, the slab has an electric field inside, from a polar cut or from charge that passes between its sides, and it wasn't relaxed. Another termination of this face needn't have one. Such a field tilts a slab's levels, and makes its energy depend on its thickness. So its figures are unreliable, and none is given as a value.", "The remaining notes are on the crystal's structure and ground state.", "Another structure of this formula, one from the Materials Project in space group I4_1/a, lies 5 meV per atom below the crystal.", "The lowest calculated mixture of competing phases rests on the fitted energy of W, with which that metal's compounds are usually off by 0.1 eV for each of its atoms, and seldom by over 0.3. Alloys and other metal-rich compounds of W are left out in r²SCAN+U, and one of them might lower the mixture.", "The magnetic order is undecided, since the lowest states are too close to rank with confidence.", "In its magnetic order, a distortion shifts atoms by up to 0.05 Å, which is averaged out in the structure that is given.", "The ground state's band edges weren't searched for again with spin–orbit coupling, so its gap with that may be too wide."], "on_the_method": {"known_error": "None applies, since it gives no value."}}, "run_times": {"this_property": ["The learned potential PET-OMat, first guess at the structure, which DFT may not use (44 atoms): 8 s on 4 vCPUs (AMD EPYC).", "The learned potential PET-OMat, screening and relaxations of candidate slabs, 6 runs: from 12 s (at most 96 atoms) to 7.7 min (at most 96 atoms, 7 faces) on 16 vCPUs, summing to 27 min.", "r²SCAN+U single point, 11 runs (spin-polarised): from 23 s (44 atoms, 3×3×3 k-mesh) to 17 min (132 atoms, 6 k-points, cell with vacuum) on 16 vCPUs, summing to 59 min.", "r²SCAN+U relaxation in a fixed cell, 5 runs (spin-polarised): from 1.9 min (44 atoms, 28 k-points, 7 steps) to 22 min (88 atoms, 6 k-points, cell with vacuum, 19 steps) on 16 vCPUs (Intel Xeon), summing to 55 min.", "r²SCAN+U single point, 3 runs (132 atoms, spin-polarised, cell with vacuum): from 22 min (6 k-points) to 3.5 h (40 k-points) on 32 vCPUs (Intel Xeon), summing to 4.4 h.", "r²SCAN+U single point (88 atoms, 9 k-points, spin-polarised, cell with vacuum): 34 min on 16 vCPUs (Intel Xeon).", "r²SCAN+U single point, with its SCF unconverged, 2 runs (132 atoms, 6 k-points, spin-polarised, cell with vacuum): 48 to 72 min each on 32 vCPUs (Intel Xeon).", "r²SCAN+U single point, out of memory (132 atoms, 6 k-points, spin-polarised, cell with vacuum): 12 s on 32 vCPUs (Intel Xeon).", "r²SCAN+U single point with band energies (44 atoms, 15 k-points, bands at 1 k-point, spin-polarised): 30 s on 16 vCPUs (Intel Xeon).", "HSE06 single point with band energies, 2 runs (44 atoms, 15 k-points, bands at 2 k-points, spin-polarised): 64 s to 2.8 min each on 32 vCPUs.", "PBEsol+U single point, 2 runs (44 atoms, 4 k-points, spin-polarised): 17 to 34 s each on 4 vCPUs (Intel Xeon 6975P-C).", "PBEsol+U search for the lowest filling of the orbitals (44 atoms, 4 k-points, spin-polarised, light settings): 4.2 min on 4 vCPUs (Intel Xeon 6975P-C).", "Together these used 255 vCPU-hours.", "These runs were for 7 cuts of its faces together."]}}